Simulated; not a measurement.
{"formula": "MnNiIrAl", "space_group": "F-43m", "property": "relaxed structure and formation energy", "method": {"name": "r²SCAN", "program": "our DFT code", "known_error": "On magnetic metals in our tests, it missed measured formation enthalpies by 0.08 eV per atom and volumes by 2% on average. Its competing phases and elements may have used any of our builds. Put on one zero, their energies agreed within 0.13 meV per atom in nine of ten, but about one magnetic run in fifty ended in another state."}, "notes": ["A learned potential took the relaxation's first steps, and DFT finished it. No distortion of lower symmetry was looked for, except any that an order of spins or orbitals brings, so the crystal may be unstable against one.", "The values with spin–orbit coupling rest on a further run, with no atom moved and the spins started along c. All the others leave it out. In our tests on six compounds, our DFT code and VASP differed by 0.01 eV per atom on average in the coupling's effect on the formation energy.", "The hull is built from a list of measured and predicted phases of these elements, in the same method. Most of those were relaxed by a learned potential and then loosely by DFT, which in a few left the potential's cell as it was.", "In our tests the cohesive energies of 22 transition metals missed by 0.4 eV per atom on average, and a compound carries its elements' errors in proportion.", "The states at the Fermi level are averaged over about 0.1 eV.", "Our list of phases has no other structure of this formula, so none was compared.", "r²SCAN can give a metal moments that are too large, or that the real one lacks, and can choose the wrong order."], "structure": {"cell": {"a": 5.936}, "sites": [["Mn", "4a", 0, 0, 0], ["Ni", "4c", 0.25, 0.25, 0.25], ["Ir", "4d", 0.75, 0.75, 0.75], ["Al", "4b", 0.5, 0.5, 0.5]], "relaxed_in": "r²SCAN", "before_relaxation": {"source": "a calculated one from the Alexandria database", "space_group": "F-43m", "cell": {"a": 5.959}, "sites": [["Mn", "4a", 0, 0, 0], ["Ni", "4c", 0.25, 0.25, 0.25], ["Ir", "4d", 0.75, 0.75, 0.75], ["Al", "4b", 0.5, 0.5, 0.5]]}}, "values": {"formation_energy_eV_per_atom": -0.653, "energy_above_hull_meV_per_atom": 12, "cohesive_energy_eV_per_atom": 5.3, "band_gap_eV": 0.0, "states_at_fermi_level_per_eV_per_atom": 0.23, "unenhanced_sommerfeld_coefficient_mJ_per_K2_per_mol_of_atoms": 0.55, "density_g_per_cm3": 10.57, "volume_Å3_per_atom": 13.07, "magnetic_order": "ferromagnetic", "kind_of_order_is_decided_in_this_method": true, "net_moment_μB_per_formula_unit": 4.99, "formation_energy_with_spin_orbit_eV_per_atom": -0.642, "band_gap_with_spin_orbit_eV": 0.0, "states_at_fermi_level_with_spin_orbit_per_eV_per_atom": 0.25, "dimensions_of_bonding": 3, "is_polar": false, "nearest_neighbours_Å": {"Mn–Ir": 2.57, "Mn–Ni": 2.57, "Ni–Al": 2.57}, "neighbours": {"Mn": "4 Ni at 2.57 Å, 4 Ir at 2.57 Å and 6 Al at 2.97 Å", "Ni": "4 Al at 2.57 Å, 4 Mn at 2.57 Å and 6 Ir at 2.97 Å", "Ir": "4 Mn at 2.57 Å, 4 Al at 2.57 Å and 6 Ni at 2.97 Å", "Al": "4 Ni at 2.57 Å, 4 Ir at 2.57 Å and 6 Mn at 2.97 Å"}, "lowest_mixture_of_other_formulas": [{"formula": "IrAl", "space_group": "Pm-3m", "share_of_atoms": 0.5, "formation_energy_eV_per_atom": -1.037, "structure_is_from": "the Materials Project"}, {"formula": "MnNi", "space_group": "Pm-3m", "share_of_atoms": 0.5, "formation_energy_eV_per_atom": -0.292, "structure_is_from": "the Materials Project"}], "energy_above_that_mixture_meV_per_atom": 12}, "notes_on_the_results": {"notes": ["The formation energy is relative to antiferromagnetic δ-Mn (lower in r²SCAN than its usual form), ferromagnetic fcc Ni, fcc Ir and fcc Al."]}, "run_times": {"relaxation_and_ground_state": ["The learned potential PET-OMat, first guess at the structure, which DFT may not use (4 atoms): 10 s on 4 vCPUs (AMD EPYC).", "Our DFT code, r²SCAN single point, 9 runs (spin-polarised): from 10 s (4 atoms, 6×6×6 k-mesh) to 59 s (16 atoms, 216 k-points, light settings) on 4 vCPUs (Intel Xeon), summing to 4.6 min.", "Our DFT code, r²SCAN relaxation (4 atoms, 9×9×9 k-mesh, spin-polarised, 4 steps): 13 s on 4 vCPUs (Intel Xeon).", "Our DFT code, r²SCAN relaxation, 3 runs (spin-polarised): from 17 s (4 atoms, 16×16×16 k-mesh, 4 steps) to 24 s (8 atoms, 392 k-points, 7 steps) on 16 vCPUs (Intel Xeon), summing to 58 s.", "Our DFT code, r²SCAN single point with band energies, 3 runs (4 atoms, 16×16×16 k-mesh, spin-polarised): from 23 s (bands at 8 k-points) to 28 s (bands at 2 k-points) on 4 vCPUs (Intel Xeon), summing to 77 s.", "Our DFT code, r²SCAN single point with density of states (4 atoms, 14×14×14 k-mesh, spin-polarised): 15 s on 4 vCPUs (Intel Xeon).", "Our DFT code, r²SCAN+SOC single point with density of states (4 atoms, 14×14×14 k-mesh): 37 s on 16 vCPUs (Intel Xeon).", "Together these used 51 vCPU-minutes."]}}